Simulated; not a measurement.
{"material": "amorphous SiO₂/largely crystalline HfO₂ with an oxide layer of 75% Ti and 25% Ta", "family": "dipole layers between amorphous silica and largely crystalline hafnia", "design": {"dopant": "Ti", "codopant": "Ta", "share": 25}, "added_cations_1e14_per_cm2": {"Ta": 1.81, "Ti": 5.44}, "method": "Learned potentials made this structure. NEP89 quenched the two films, and PET-MAD relaxed them, and then, with every mass set to 25 u, melted the middle of the stack at 5000 K, held it at 3200 K for 4.5 ps, cooled it to 1400 K in 9 ps and then to 100 K, and relaxed it. r²SCAN at 500 eV (PAW, Γ point, dipole correction) then relaxed it for up to 12 steps, towards 0.12 eV/Å. Atoms tagged 0 stayed where the potentials put them, and those tagged 2 moved as one body. The undoped stacks' and crystalline oxides' values were calculated beforehand in the DFT code, with the same PAW files. A threshold shift is the vacuum step of a blank, which is the same stack with a layer of HfO₂, less this stack's.", "check_against_measurements": "This method missed its check: for six elements, differences between mean shifts were 0.32 V off, where 0.25 was allowed and predicting no change gives 0.44. That supports a large change's direction, and not its size. The other quantities are unchecked. Measured with Ti alone, in other stacks: about +0.25 V for 1 nm of its oxide (Maeng et al., Applied Physics Letters 96, 082905, 2010).", "limits": "There is no silicon channel, gate metal or fixed charge, and the layer was put at the interface by hand. The potentials have no explicit long-range electrostatics. PET-MAD's energies favour large dipoles more than r²SCAN's do, so it probably exaggerates differences between layers. The slab's free faces can set its gap. The melt's height is fixed by an assumed volume for each oxide, which the added thickness mostly repeats.", "note": "This is one small glass. Its step scatters from glass to glass by 0.6 to 1.2 V, depending on the layer, so only the mean of many is a prediction. A state's shares are as the DFT code divides it among the atoms, and another division would give other shares.", "zero_of_the_shifts": "The blank only adds HfO₂ to HfO₂, which should shift nothing, yet its vacuum step lies 0.26 ± 0.05 V from that of the stack with no layer, for an unknown cause. So the zero of these shifts is unsure by about that much, and those from the blank were mostly more negative than the measured ones.", "threshold_shift_of_all_cells_V": {"mean": -0.002, "standard_error": 0.066, "cells": 128, "mean_from_the_stack_with_no_layer": 0.263}, "r2SCAN": {"vacuum_step_hafnia_less_silica_eV": 0.133, "slab_gap_eV": 2.195, "highest_filled_state_shares": {"O": 0.95, "Si": 0.0, "Hf": 0.05, "Ta": 0.0, "Ti": 0.0}, "lowest_empty_state_shares": {"O": 0.19, "Si": 0.0, "Hf": 0.03, "Ta": 0.01, "Ti": 0.77}, "threshold_shift_V": -1.704, "largest_force_left_eV_per_angstrom": 0.086, "dopants": {"Ta": {"effective_coordination_number": 4.44, "oxygen_bond_angstrom": 1.887, "share_of_its_oxygens_on_Si": 0.5, "share_of_its_oxygens_on_Hf": 0.38}, "Ti": {"effective_coordination_number": 4.28, "oxygen_bond_angstrom": 1.852, "share_of_its_oxygens_on_Si": 0.39, "share_of_its_oxygens_on_Hf": 0.52}}, "Si_O_Si_bridges": 40, "oxygens_on_one_Si": 16, "O_O_bonds": 0}, "structure_from_the_learned_potentials": {"cell_angstrom": [10.5, 10.5, 29.0], "elements": "O Si Si O O Si Si O O Si O O O O O O Si Si O O O O O Si O O O O O Si O O Si Si Si O O O O O Si O Si O O Si O Si O O O O O O Si Si Si O Si O Si O O O O O Si Si Si O O O O O O O Hf O O Hf Hf O Hf O Hf O O Hf O O O Hf O O Hf O Hf O O Hf O O O O Hf O O O Hf Hf O O O Hf O Hf O Hf O O O Hf O Hf O Hf O O O Hf O O Hf O O Hf O Hf O O O Hf O O O Ta Ti Ti O O O O Ta O Ti O O O O O O O Ti O O Ti O O Ti", "tags": "0111011010010010000011001111000001011000110100110100011000110100110110001221211212112121121222211112112222122112222121112112211212111221221121221111111111111111111111111", "positions_angstrom": [[3.617, 1.126, 7.309], [1.44, 1.642, 10.861], [8.137, 0.897, 11.93], [8.278, 1.002, 10.309], [2.63, 7.328, 5.483], [8.732, 5.701, 14.567], [5.229, 10.268, 14.5], [6.095, 4.151, 5.72], [9.242, 4.372, 13.777], [1.507, 3.139, 6.105], [9.418, 0.23, 5.936], [1.917, 8.07, 9.985], [2.141, 4.634, 5.866], [0.182, 6.115, 5.928], [6.152, 3.281, 10.16], [10.441, 2.784, 5.773], [6.279, 2.517, 5.91], [1.749, 6.162, 6.258], [7.219, 9.412, 6.788], [8.988, 1.961, 7.859], [5.543, 8.939, 13.615], [1.833, 10.277, 14.641], [2.459, 2.173, 5.209], [8.832, 9.543, 6.889], [6.607, 1.428, 12.262], [4.901, 8.213, 11.111], [0.192, 6.089, 10.7], [2.223, 6.354, 12.062], [9.32, 8.074, 6.493], [2.61, 7.685, 8.578], [4.846, 8.746, 6.249], [6.202, 2.205, 7.509], [6.778, 5.261, 6.71], [2.666, 10.4, 13.281], [9.443, 6.507, 6.864], [0.296, 1.078, 9.839], [8.293, 9.873, 12.475], [1.699, 2.822, 7.7], [9.465, 6.393, 8.496], [7.808, 2.2, 5.458], [1.203, 7.256, 11.199], [5.954, 6.002, 10.4], [3.26, 8.761, 6.026], [8.363, 4.867, 10.395], [5.09, 1.649, 5.193], [9.194, 1.832, 6.234], [2.745, 1.826, 9.871], [4.5, 8.115, 12.672], [9.324, 9.931, 8.388], [8.474, 7.482, 10.721], [3.969, 6.852, 8.892], [2.619, 8.9, 7.504], [6.53, 4.688, 8.21], [0.871, 2.918, 11.687], [6.808, 4.684, 10.747], [3.077, 2.262, 8.336], [6.088, 8.315, 7.155], [6.265, 6.781, 6.665], [9.23, 6.197, 10.053], [6.626, 0.505, 14.933], [3.602, 1.123, 5.678], [4.425, 9.98, 15.866], [8.343, 5.433, 6.365], [1.749, 6.509, 7.866], [9.174, 1.811, 12.767], [0.335, 8.352, 12.028], [5.746, 3.326, 8.587], [9.365, 0.907, 9.096], [5.238, 7.328, 9.811], [5.972, 8.356, 8.788], [3.092, 10.142, 5.176], [4.138, 3.494, 8.436], [3.551, 4.082, 19.169], [0.296, 7.901, 21.801], [0.344, 9.652, 23.756], [1.783, 9.571, 20.134], [1.71, 9.65, 22.281], [6.236, 2.592, 20.072], [7.067, 9.862, 20.076], [6.959, 2.643, 22.299], [3.039, 7.932, 19.596], [5.548, 0.898, 21.811], [6.28, 7.747, 19.496], [3.965, 3.672, 12.587], [9.551, 4.394, 23.391], [4.496, 6.583, 13.186], [8.403, 9.648, 23.821], [1.534, 4.518, 19.214], [1.989, 5.296, 17.254], [8.07, 4.393, 22.013], [6.251, 4.216, 17.764], [6.959, 6.144, 22.299], [3.146, 9.648, 23.815], [8.405, 6.148, 23.821], [1.71, 2.649, 22.278], [9.862, 10.417, 15.829], [9.223, 6.61, 17.891], [7.06, 6.936, 17.623], [6.752, 5.976, 20.236], [6.962, 9.645, 22.295], [4.697, 9.216, 19.477], [10.125, 8.444, 17.578], [5.589, 2.644, 23.772], [5.544, 4.393, 21.813], [1.709, 6.15, 22.281], [2.825, 7.901, 21.997], [10.166, 5.242, 18.8], [8.074, 7.895, 22.008], [9.549, 7.896, 23.391], [5.381, 4.488, 19.598], [5.602, 1.342, 17.651], [5.545, 7.889, 21.812], [8.404, 2.643, 23.824], [9.551, 0.897, 23.39], [5.59, 6.142, 23.772], [6.592, 2.734, 16.646], [0.294, 4.399, 21.799], [5.437, 0.76, 19.701], [1.705, 0.292, 17.334], [1.465, 4.317, 13.871], [0.346, 2.65, 23.757], [1.09, 9.158, 16.232], [7.136, 5.6, 14.965], [4.292, 4.398, 23.393], [5.588, 9.646, 23.762], [3.646, 0.891, 17.008], [1.953, 6.284, 20.121], [2.828, 0.898, 21.995], [7.606, 9.993, 17.515], [4.292, 7.897, 23.393], [4.572, 6.645, 19.165], [8.511, 2.198, 16.654], [1.45, 0.901, 19.424], [2.823, 4.402, 21.997], [0.345, 6.148, 23.757], [8.864, 9.65, 18.941], [0.298, 0.903, 21.799], [4.294, 0.896, 23.392], [9.477, 5.96, 15.974], [1.463, 2.706, 20.189], [8.076, 0.896, 22.004], [1.885, 3.77, 15.878], [3.147, 2.649, 23.808], [3.147, 6.151, 23.812], [8.482, 7.793, 19.416], [5.67, 2.894, 12.978], [6.45, 7.0, 15.925], [2.939, 6.729, 16.431], [3.379, 2.519, 16.021], [3.379, 5.166, 15.157], [5.919, 3.065, 14.75], [1.812, 7.509, 15.3], [3.098, 5.218, 13.289], [7.548, 8.413, 15.359], [9.049, 8.22, 12.274], [10.063, 0.768, 18.633], [6.663, 4.327, 12.346], [8.902, 6.949, 13.52], [4.175, 0.701, 13.574], [3.094, 8.901, 12.806], [4.71, 7.192, 16.135], [0.926, 2.888, 17.554], [8.015, 10.05, 15.778], [3.499, 1.078, 19.051], [1.922, 0.617, 12.042], [10.233, 1.681, 16.761], [2.436, 8.122, 17.667], [0.391, 2.423, 15.093], [10.413, 3.069, 13.323]]}, "structure_after_r2SCAN": {"cell_angstrom": [10.5, 10.5, 29.0], "elements": "O Si Si O O Si Si O O Si O O O O O O Si Si O O O O O Si O O O O O Si O O Si Si Si O O O O O Si O Si O O Si O Si O O O O O O Si Si Si O Si O Si O O O O O Si Si Si O O O O O O O Hf O O Hf Hf O Hf O Hf O O Hf O O O Hf O O Hf O Hf O O Hf O O O O Hf O O O Hf Hf O O O Hf O Hf O Hf O O O Hf O Hf O Hf O O O Hf O O Hf O O Hf O Hf O O O Hf O O O Ta Ti Ti O O O O Ta O Ti O O O O O O O Ti O O Ti O O Ti", "tags": "0111011010010010000011001111000001011000110100110100011000110100110110001221211212112121121222211112112222122112222121112112211212111221221121221111111111111111111111111", "positions_angstrom": [[3.617, 1.126, 7.309], [1.443, 1.677, 10.834], [8.138, 0.966, 11.904], [8.277, 1.02, 10.28], [2.63, 7.328, 5.483], [8.72, 5.782, 14.49], [5.267, 10.356, 14.426], [6.095, 4.151, 5.72], [9.229, 4.456, 13.702], [1.507, 3.139, 6.105], [9.418, 0.23, 5.936], [1.888, 8.116, 9.946], [2.141, 4.634, 5.866], [0.182, 6.115, 5.928], [6.159, 3.295, 10.154], [10.441, 2.784, 5.773], [6.279, 2.517, 5.91], [1.749, 6.162, 6.258], [7.219, 9.412, 6.788], [8.988, 1.961, 7.859], [5.583, 9.031, 13.54], [1.892, 10.407, 14.613], [2.459, 2.173, 5.209], [8.832, 9.543, 6.889], [6.605, 1.463, 12.205], [4.896, 8.26, 11.079], [0.171, 6.144, 10.716], [2.266, 6.451, 11.991], [9.32, 8.074, 6.493], [2.61, 7.685, 8.578], [4.846, 8.746, 6.249], [6.202, 2.205, 7.509], [6.778, 5.261, 6.71], [2.697, 10.486, 13.243], [9.443, 6.507, 6.864], [0.306, 1.09, 9.816], [8.323, 9.956, 12.48], [1.699, 2.822, 7.7], [9.465, 6.393, 8.496], [7.808, 2.2, 5.458], [1.192, 7.319, 11.181], [5.945, 6.014, 10.399], [3.26, 8.761, 6.026], [8.352, 4.91, 10.413], [5.09, 1.649, 5.193], [9.194, 1.832, 6.234], [2.759, 1.818, 9.856], [4.516, 8.185, 12.647], [9.324, 9.931, 8.388], [8.46, 7.55, 10.664], [3.969, 6.852, 8.892], [2.619, 8.9, 7.504], [6.53, 4.688, 8.21], [0.906, 2.976, 11.624], [6.798, 4.7, 10.766], [3.077, 2.262, 8.336], [6.088, 8.315, 7.155], [6.265, 6.781, 6.665], [9.214, 6.237, 10.057], [6.654, 0.612, 14.84], [3.602, 1.123, 5.678], [4.453, 10.081, 15.78], [8.343, 5.433, 6.365], [1.749, 6.509, 7.866], [9.173, 1.908, 12.695], [0.339, 8.434, 11.994], [5.746, 3.326, 8.587], [9.372, 0.91, 9.091], [5.233, 7.339, 9.813], [5.972, 8.356, 8.788], [3.092, 10.142, 5.176], [4.138, 3.494, 8.436], [3.548, 4.214, 19.025], [0.272, 8.007, 21.672], [0.32, 9.758, 23.627], [1.759, 9.669, 20.01], [1.686, 9.757, 22.152], [6.242, 2.704, 19.951], [7.056, 9.995, 19.937], [6.935, 2.75, 22.17], [3.032, 8.045, 19.512], [5.524, 1.005, 21.682], [6.253, 7.865, 19.385], [3.937, 3.726, 12.499], [9.527, 4.501, 23.262], [4.522, 6.655, 13.151], [8.379, 9.754, 23.692], [1.535, 4.623, 19.118], [1.968, 5.42, 17.147], [8.046, 4.5, 21.884], [6.258, 4.332, 17.648], [6.935, 6.251, 22.17], [3.122, 9.755, 23.686], [8.381, 6.254, 23.692], [1.686, 2.756, 22.149], [9.882, 10.538, 15.722], [9.209, 6.73, 17.799], [7.036, 7.044, 17.497], [6.732, 6.09, 20.1], [6.938, 9.752, 22.166], [4.677, 9.34, 19.393], [10.116, 8.56, 17.476], [5.565, 2.75, 23.643], [5.52, 4.5, 21.684], [1.685, 6.257, 22.152], [2.801, 8.007, 21.868], [10.174, 5.382, 18.687], [8.05, 8.002, 21.879], [9.525, 8.003, 23.262], [5.378, 4.596, 19.48], [5.594, 1.458, 17.532], [5.521, 7.996, 21.683], [8.38, 2.75, 23.696], [9.527, 1.004, 23.261], [5.566, 6.248, 23.643], [6.606, 2.846, 16.56], [0.27, 4.505, 21.67], [5.418, 0.884, 19.588], [1.696, 0.412, 17.247], [1.451, 4.443, 13.778], [0.322, 2.756, 23.628], [1.092, 9.266, 16.173], [7.125, 5.685, 14.867], [4.268, 4.504, 23.264], [5.564, 9.752, 23.633], [3.639, 1.002, 16.899], [1.955, 6.392, 20.001], [2.804, 1.004, 21.866], [7.631, 10.112, 17.38], [4.268, 8.003, 23.264], [4.558, 6.774, 19.013], [8.529, 2.35, 16.569], [1.452, 1.004, 19.328], [2.799, 4.509, 21.868], [0.321, 6.254, 23.628], [8.848, 9.774, 18.845], [0.274, 1.01, 21.67], [4.27, 1.003, 23.263], [9.474, 6.053, 15.885], [1.466, 2.814, 20.065], [8.052, 1.003, 21.876], [1.862, 3.891, 15.788], [3.123, 2.755, 23.679], [3.123, 6.257, 23.683], [8.445, 7.919, 19.29], [5.606, 2.888, 12.934], [6.438, 7.103, 15.813], [2.933, 6.851, 16.354], [3.332, 2.614, 15.911], [3.382, 5.254, 15.078], [5.864, 3.151, 14.688], [1.794, 7.618, 15.218], [3.117, 5.286, 13.222], [7.586, 8.494, 15.25], [9.048, 8.301, 12.214], [10.048, 0.894, 18.52], [6.633, 4.336, 12.347], [8.908, 7.013, 13.428], [4.218, 0.798, 13.484], [3.121, 8.983, 12.794], [4.691, 7.32, 16.013], [0.908, 3.02, 17.446], [8.051, 10.135, 15.649], [3.488, 1.194, 18.939], [1.921, 0.655, 12.007], [10.227, 1.786, 16.69], [2.441, 8.258, 17.564], [0.386, 2.532, 14.99], [10.422, 3.166, 13.262]]}, "run_times": ["melt and quench of 2 cells with the learned potential PET-MAD, 64 runs (169 atoms): 2,321 to 8,262 s each on 4 vCPUs (AMD EPYC, Intel Xeon).", "r²SCAN relaxation, 128 runs (169 atoms): 108 to 1,834 s each on 16 vCPUs (AMD EPYC, Intel Xeon).", "HSE06 single point, 4 runs (169 atoms): 456 to 996 s each on 16 vCPUs (AMD EPYC, Intel Xeon)."]}